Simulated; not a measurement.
{"material": "P6₃22 Ni₃N(0001) on Pm-3m HfRu(111)", "family": "joints between two conductors", "design": {"substrate": "HfRu", "film": "Ni3N", "fit": 1}, "method": "One abrupt interface between two stoichiometric slabs in vacuum, at 0 K, with the film strained to the substrate. Indices are on the axes of each space group's standard setting. Each crystal was relaxed beforehand in r²SCAN+rVV10 in VASP. The learned potential PET-MAD ranked its faces and endings, and with D3 chose the arrangement, and but for magnetic metals and some other magnets set the film's thinning and inner displacements and each slab's far face, which DFT holds as they are. r²SCAN+rVV10 in our DFT code (PAW, 480 eV, dipole correction) relaxed up to 6 Å on each side of the interface, and the same atoms of each slab alone, for up to three pairs of endings. The values are those of the pair with the highest work of separation less the cost of its two cuts, which is the potential's less what the bare slabs gain in DFT.", "check_against_measurements": {"summary": "The works were compared with published values for 30 pairs. The 6 pairs of solid elements, whose values rest on estimated surface energies, were 0.27 J/m² off (root mean square), but the 24 of a metal on a carbide, nitride or boride, mostly measured as liquid drops and then raised by 28% (the median by which the solid metals' calculated surface energies exceed their liquids' measured surface tensions), were 1.3 J/m² too high on average, and their differences hardly beat predicting none (1.15 against 1.26 J/m²). The work functions of 41 faces, nearly all of elements, were 0.31 eV off, and 0.11 eV too low on average. Works between other compounds, and the distance, are unchecked. About a fifth of the library was added after this comparison: most of its magnets, ordered alloys and semimetals, every crystal of over 24 atoms, and those with Pr, Nd or a noble gas.", "properties": {"work of separation": {"bar": "missed, with an error in a change of 1.18 J/m², against a bar of 0.45 and 1.44 for predicting no change", "least_change_taken_as_resolved": "1.45 J/m²"}, "contact potential": {"bar": "missed, with an error in a change of 0.41 eV, against a bar of 0.30 and 0.82 for predicting no change", "least_change_taken_as_resolved": "0.45 eV"}}}, "warnings": ["Nothing tests whether the two crystals would react, or whether this interface could be grown. Other faces, endings or oxygen contents can give very different values."], "substrate": {"formula": "HfRu", "space_group": "Pm-3m", "lattice_lengths_A": [3.219, 3.219, 3.219], "face": "(111)", "cells_in_the_ending": 1, "outer_planes_before_relaxing": "Hf, Ru at 0.9 Å, Hf at 1.9 Å, Ru at 2.8 Å", "bare_work_function_eV": 3.27}, "film": {"formula": "Ni3N", "space_group": "P6_322", "lattice_lengths_A": [4.57, 4.57, 4.228], "face": "(0001)", "cells_in_the_ending": 1, "outer_planes_before_relaxing": "Ni₃, N at 1.1 Å, Ni₃ at 2.1 Å", "note": "The lattice lengths are the unstrained crystal's, and the bare levels the strained film's.", "bare_work_function_eV": 5.32}, "fit": "1 cell of Ni₃N(0001) on 1 of HfRu(111), with [2-1-10] along [10-1], in 18.0 Å² and 38 atoms; the film is strained by −0.4% and −0.4% in the plane and +0.7% along its normal", "values": {"work_of_separation_J_per_m2": 4.61, "shortest_distance_across_A": 2.56, "contact_potential_eV": 2.05}, "standard_errors": {"work_of_separation_J_per_m2": 0.07, "contact_potential_eV": 0.46, "shortest_distance_across_A": 0.26}, "definitions": {"work_of_separation_J_per_m2": "The energy to part the interface into two relaxed slabs, with the film still strained.", "shortest_distance_across_A": "The shortest distance between an atom of the substrate and one of the film.", "contact_potential_eV": "The film's work function less the substrate's, on the bare faces that join.", "standard_errors": "Rough allowances for tied endings, a field in a slab, charge in r²SCAN's bands or a semimetal's gap on the k-mesh. They aren't statistical, and leave out the method's own error."}, "search": ["the learned potential PET-MAD, with D3's dispersion, relaxed 64 placings of 4 pairs of endings, and has a work of separation of 4.94 J/m² for this one", "HfRu ends, before relaxing and in one cell of its face, in Hf, Ru at 0.9 Å, Hf at 1.9 Å, Ru at 2.8 Å", "Ni₃N ends, before relaxing and in one cell of its face, in Ni₃, N at 1.1 Å, Ni₃ at 2.1 Å", "Ni₃N is chiral, and the search may have laid it in either hand"], "other_endings": ["in the same DFT with HfRu ending in Ru, Hf at 0.9 Å, Ru at 1.9 Å, Hf at 2.8 Å, which ranks 0.09 J/m² behind: contact potential +1.13 eV and work of separation 4.50 J/m² (its joined cell's furthest atom, of Ru, moved 0.24 Å)", "in the same DFT with Ni₃N ending in N, Ni₃ at 1.1 Å, N at 2.1 Å, which ranks 0.12 J/m² behind: contact potential +2.38 eV and work of separation 4.48 J/m² (its joined cell's furthest atom, of N, moved 1.24 Å; less sure, for a rearranged joined cell)", "another pair of endings ties with the first, in this ranking or in the potential's alone, so its values could have come first"], "bonding": "shortest distance across 2.56 Å (Ni–Hf, the film's atom first); contacts within 1.17 times their covalent radii and 0.7 Å of both atoms' shortest: Ni–Hf 33.4 per nm² at 2.56–2.65 Å, Ni–Ru 16.7 per nm² at 2.60–2.62 Å", "structure": {"cell_A": [[4.553, 0.0, 0.0], [-2.276, 3.943, 0.0], [0.0, 0.0, 38.4]], "symbols": "Ru Hf Ru Hf Ru Hf Ru Hf Ru Hf Ru Hf Ru Hf N Ni Ni Ni N Ni Ni Ni N Ni Ni Ni N Ni Ni Ni N Ni Ni Ni N Ni Ni Ni", "substrate_atoms": 14, "positions_from_the_learned_potential_A": [[2.28, 1.31, 6.83], [2.28, 3.94, 7.48], [0.0, 2.63, 8.47], [2.28, 1.31, 9.33], [-2.28, 3.94, 10.29], [0.0, 2.63, 11.19], [2.28, 1.31, 12.16], [0.0, 0.0, 13.09], [0.0, 2.63, 14.04], [2.27, 1.32, 14.94], [4.55, 0.0, 15.88], [-0.01, 2.63, 16.92], [2.28, 1.32, 17.63], [4.54, 0.0, 18.66], [-0.0, 0.02, 31.57], [3.0, 2.65, 30.67], [0.77, 1.31, 30.67], [3.05, 0.05, 30.67], [-0.0, 2.65, 29.63], [3.76, 1.35, 28.53], [1.51, 2.62, 28.53], [1.54, 0.04, 28.53], [-0.0, 0.02, 27.48], [3.02, 2.63, 26.42], [0.78, 1.34, 26.43], [3.02, 0.04, 26.43], [-0.0, 2.65, 25.36], [3.76, 1.34, 24.31], [1.53, 2.63, 24.31], [1.52, 0.05, 24.32], [-0.0, 0.03, 23.25], [3.01, 2.64, 22.21], [0.8, 1.32, 22.2], [3.04, 0.06, 22.19], [-0.0, 2.64, 21.16], [3.41, 1.92, 19.91], [1.16, 2.0, 19.87], [2.22, 0.01, 19.88]], "relaxed_positions_A": [[2.28, 1.31, 6.83], [2.28, 3.94, 7.48], [0.0, 2.63, 8.47], [2.28, 1.31, 9.33], [-2.28, 3.94, 10.29], [0.0, 2.63, 11.19], [2.28, 1.31, 12.16], [0.0, 0.0, 13.09], [-0.0, 2.63, 14.01], [2.27, 1.32, 14.94], [4.55, 0.0, 15.85], [-0.01, 2.64, 16.89], [2.27, 1.32, 17.63], [4.54, 0.01, 18.63], [0.0, 0.02, 31.62], [3.0, 2.65, 30.72], [0.77, 1.3, 30.72], [3.06, 0.05, 30.72], [0.0, 2.65, 29.68], [3.77, 1.34, 28.58], [1.52, 2.62, 28.58], [1.54, 0.03, 28.58], [0.0, 0.02, 27.53], [3.03, 2.63, 26.47], [0.78, 1.34, 26.48], [3.02, 0.04, 26.48], [0.0, 2.65, 25.41], [3.77, 1.33, 24.36], [1.53, 2.63, 24.36], [1.53, 0.04, 24.36], [0.0, 0.02, 23.3], [3.03, 2.64, 22.25], [0.79, 1.32, 22.24], [3.04, 0.03, 22.23], [-0.0, 2.64, 21.19], [3.4, 1.94, 19.91], [1.15, 2.01, 19.88], [2.22, 0.02, 19.9]], "largest_force_eV_per_A": 0.015}, "run_times": ["structure search with the learned potential PET-MAD and D3 (38 atoms): 145 s on 16 vCPUs (AMD EPYC).", "r²SCAN+rVV10 relaxation of a slab in our DFT code, 7 runs (14 to 38 atoms): 18 to 342 s each on 16 vCPUs (AMD EPYC, Intel Xeon).", "r²SCAN+rVV10 single point of a slab in our DFT code, 7 runs (14 to 38 atoms): 13 to 87 s each on 16 vCPUs (AMD EPYC, Intel Xeon)."]}